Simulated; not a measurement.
{"formula": "LaSnSb3", "space_group": "Pbcm", "property": "relaxed structure and formation energy", "method": {"name": "r²SCAN+rVV10", "program": "dft"}, "notes": ["A learned potential took the relaxation's first steps, and DFT finished it. No distortion of lower symmetry was looked for, except any that an order of spins or orbitals brings, so the crystal may be unstable against one.", "The values with spin–orbit coupling rest on a further run, with no atom moved. All the others leave it out.", "The hull is built from a list of measured and predicted phases of these elements, in the same method. Most of those were relaxed by a learned potential and then loosely by DFT, which in a few left the potential's cell as it was.", "The states at the Fermi level are averaged over about 0.1 eV.", "A label such as Sb1 counts that element's sites, in the structure's order.", "The formation energy is relative to double hcp La, grey Sn and rhombohedral Sb.", "Our list of phases has no other structure of this formula, so none was compared."], "values": {"formation_energy_eV_per_atom": -0.531, "energy_above_hull_meV_per_atom": 101, "cohesive_energy_eV_per_atom": 3.75, "band_gap_eV": 0.0, "states_at_fermi_level_per_eV_per_atom": 0.38, "unenhanced_sommerfeld_coefficient_mJ_per_K2_per_mol_of_atoms": 0.9, "density_g_per_cm3": 7.05, "volume_Å3_per_atom": 29.35, "magnetic_order": "none", "formation_energy_with_spin_orbit_eV_per_atom": -0.532, "band_gap_with_spin_orbit_eV": 0.0, "states_at_fermi_level_with_spin_orbit_per_eV_per_atom": 0.38, "dimensions_of_bonding": 3, "is_polar": false, "nearest_neighbours_Å": {"Sb–Sb": 3.02, "Sn–Sb": 3.17, "La–Sb": 3.24}, "neighbours": {"La": "9 Sb at 3.24 to 3.58 Å", "Sn": "6 Sb (2 at 3.17, 2 at 3.22 and 2 at 3.49 Å) and 2 Sn at 3.21 Å", "Sb1": "4 Sb (2 at 3.10 and 2 at 3.21 Å) and 4 La (2 at 3.37 and 2 at 3.38 Å)", "Sb2": "1 Sb at 3.02 Å, 2 Sn at 3.17 Å and 4 La (1 at 3.24, 1 at 3.27 and 2 at 3.36 Å)", "Sb3": "3 Sb (1 at 3.02 and 2 at 3.28 Å), 4 Sn (2 at 3.22 and 2 at 3.49 Å) and 1 La at 3.58 Å"}, "shortest_distances_of_other_pairs_Å": {"La–Sn": 3.92}, "lowest_mixture_of_other_formulas": [{"formula": "LaSb2", "space_group": "Cmce", "share_of_atoms": 0.6, "formation_energy_eV_per_atom": -1.043, "structure_is_from": "the Materials Project"}, {"formula": "SnSb", "space_group": "C2/m", "share_of_atoms": 0.4, "formation_energy_eV_per_atom": -0.014, "structure_is_by_analogy": true}], "energy_above_that_mixture_meV_per_atom": 101}, "structure": {"cell": {"a": 14.724, "b": 6.203, "c": 6.428}, "sites": [["La", "4d", 0.1717, 0.0003, 0.25], ["Sn", "4c", 0.3902, 0.25, 0], ["Sb", "4c", 0.0002, 0.25, 0], ["Sb", "4d", 0.2381, 0.5031, 0.25], ["Sb", "4d", 0.4001, 0.8015, 0.25]], "relaxed_in": "r²SCAN+rVV10", "before_relaxation": {"source": "a calculated one from the Alexandria database", "space_group": "Pbcm", "cell": {"a": 14.648, "b": 6.257, "c": 6.505}, "sites": [["La", "4d", 0.172, 0.0013, 0.25], ["Sn", "4c", 0.3898, 0.25, 0], ["Sb", "4c", 0.0003, 0.25, 0], ["Sb", "4d", 0.2323, 0.5054, 0.25], ["Sb", "4d", 0.4011, 0.7857, 0.25]]}}, "notes_on_the_results": {"notes": ["No moments survive from a start with parallel spins."], "on_the_method": {"known_error": "On compounds with a large volume per atom in our tests, it missed measured formation enthalpies by 0.06 eV per atom and volumes by 1.7% on average. Its competing phases and elements may have used any of our builds. Put on one zero, their energies agreed within 0.13 meV per atom in nine of ten, but about one magnetic run in fifty ended in another state."}}, "run_times": {"relaxation_and_ground_state": ["The learned potential PET-MAD, first guess at the structure, which DFT may not use (20 atoms): 14 s on 4 vCPUs (AMD EPYC).", "r²SCAN+rVV10 single point (20 atoms, 18 k-points, spin-polarised): 43 s on 4 vCPUs (Intel Xeon).", "r²SCAN+rVV10 single point, 2 runs (20 atoms, 60 k-points, light settings): 14 s and 21 s (spin-polarised) on 16 vCPUs (Intel Xeon).", "r²SCAN+rVV10 relaxation, 2 runs (20 atoms): 47 s (168 k-points, 6 steps) and 75 s (72 k-points, 9 steps) on 16 vCPUs (Intel Xeon).", "r²SCAN+rVV10 single point with band energies (20 atoms, 80 k-points, bands at 99 k-points): 67 s on 16 vCPUs (Intel Xeon).", "r²SCAN+rVV10 single point with density of states (20 atoms, 36 k-points, 288-point k-mesh for the density of states): 41 s on 16 vCPUs (Intel Xeon).", "r²SCAN+rVV10+SOC single point with density of states (20 atoms, 36 k-points, 288-point k-mesh for the density of states): 82 s on 16 vCPUs (Intel Xeon).", "Together these used 96 vCPU-minutes."]}}